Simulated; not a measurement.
{"formula": "Ge0.625Rh0.375Se", "space_group": "Pnma", "property": "random alloy", "of": {"alloy": "Ge1-xRhxSe", "x": 0.375}, "method": {"name": "r²SCAN+rVV10 on a special quasirandom cell of 64 atoms, at 0 K and without the entropy of mixing", "program": "The DFT code, and icet 4.0 for the arrangement", "known_error": "We have no test on such alloys, and in our tests on eight alloys of two metals, the mixing energy missed the measured or fitted one by 17 meV per atom on average, and by 48 in Cu–Au."}, "notes": ["The distances are means over each shared site's 6 nearest atoms in the structure that is given, and leave out any bond that the cell has formed since.", "The formation energy is relative to diamond Ge, fcc Rh and trigonal Se."], "caution": "Some of these results are doubtful; see the notes after them.", "values": {"mixing_energy_meV_per_atom": 4.0, "interaction_parameter_eV_per_shared_site": 0.034, "formation_energy_eV_per_atom": -0.241, "net_spin_moment_μB_per_atom": 0.0, "density_g_per_cm3": 6.72, "volume_Å3_per_atom": 20.14, "volume_above_vegards_law_percent": -5.4, "mean_lengths_of_the_given_structures_bonds_Å": {"Ge–Ge": 3.05, "Ge–Rh": 2.46, "Ge–Se": 2.69, "Rh–Rh": 2.96, "Rh–Se": 2.49}}, "structure": {"cell": {"a": 8.805, "b": 3.714, "c": 4.937}, "sites": [[{"Ge": 0.625, "Rh": 0.375}, "4c", 0.0577, 0.25, 0.1747], ["Se", "4c", 0.3372, 0.25, 0.9797]], "relaxed_in": "r²SCAN+rVV10", "starting_structure": "one between the relaxed GeSe and RhSe, both begun in the structure of GeSe, which is a measured one from the Crystallography Open Database"}, "ground_state": {"method": "r²SCAN+rVV10", "program": "dft", "energy_above_hull_meV_per_atom": 237}, "notes_on_the_results": {"notes": ["The cell didn't keep the structure that is given, since its atoms moved up to 0.9 Å from their sites, so its values are those of a distorted form.", "The cell has no gap in r²SCAN+rVV10, so HSE06 wasn't run.", "RhSe keeps this space group, but differs much from GeSe in its atoms' places or its cell's shape, and the mixing energy and Vegard's law are taken from that form.", "Among measured and predicted phases the hull is of Rh2Ge3Se3 (R-3), GeSe2 (I-42d) and Rh3Se8 (R-3), and lies 233 meV per atom below those end members.", "The mixing energy takes the end members on the cell's own k-points, and would be 3.8 meV per atom with them on their usual meshes. In our tests on small cells of metals, the k-points left errors of up to 4 meV per atom in the mixing energy.", "Neither end member was found to have moments, and the cell was started with parallel spins on Rh. Another cell, which was started without spin, gave a mixing energy of 4.0 meV per atom, at x = 0.375. No other start was tried, so a lower state may exist.", "The cell ended with next to no moment.", "The structure is the supercell's average, in GeSe's symmetry, and the atoms lie up to 0.94 Å from its sites. A learned potential took the relaxation's first steps, and DFT finished it."]}, "run_times": {"this_property": ["r²SCAN+rVV10 single point (8 atoms, 50 k-points, spin-polarised): 8 s on 4 vCPUs (AMD EPYC 9R45).", "r²SCAN+rVV10 relaxation, 2 runs (8 atoms, 9 steps): 18 s (50 k-points) and 29 s (210 k-points) on 4 vCPUs.", "r²SCAN+rVV10 single point with band energies, 2 runs (8 atoms, 60 k-points): 6 s (bands at 11 k-points) and 15 s (bands at 84 k-points) on 4 vCPUs (Intel Xeon).", "The learned potential PET-MAD, first guess at the structure, which DFT may not use (8 atoms): 13 s on 4 vCPUs (Intel Xeon).", "r²SCAN+rVV10 single point, 7 runs (8 atoms): from 15 s (216 k-points, spin-polarised, light settings) to 75 s (640 k-points) on 4 vCPUs (Intel Xeon), summing to 3.6 min.", "r²SCAN+rVV10 single point, 3 runs: from 27 s (8 atoms, 640 k-points) to 7.5 min (64 atoms, 80 k-points) on 16 vCPUs, summing to 10 min.", "r²SCAN+rVV10 relaxation, 8 runs: from 10 s (8 atoms, 240 k-points, spin-polarised, 9 steps) to 13 min (64 atoms, 36 k-points, spin-polarised, 6 steps) on 16 vCPUs, summing to 23 min.", "r²SCAN+rVV10 relaxation (8 atoms, 108 k-points, 3 steps): 21 s on 4 vCPUs (Intel Xeon).", "r²SCAN+rVV10 single point with band energies, 4 runs: from 7 s (8 atoms, 320 k-points, bands at 290 k-points) to 16 min (64 atoms, 45 k-points, bands at 146 k-points) on 16 vCPUs, summing to 31 min.", "The learned potential PET-OMat, relaxations of the shaken end members, with the choice of their supercell (64 atoms): 22 s on 4 vCPUs (Intel Xeon).", "icet and the learned potential PET-OMat, search for a special quasirandom structure, and its relaxation to start DFT from (64 atoms): 50 s on 4 vCPUs (Intel Xeon).", "r²SCAN+rVV10 relaxation, unconverged, 4 runs (64 atoms, 36 k-points): from 12 min (6 steps) to 19 min (spin-polarised, 6 steps) on 16 vCPUs (Intel Xeon), summing to 61 min.", "Together these used 34 vCPU-hours.", "Its runs, timed or not, include those on its pure end members."]}}